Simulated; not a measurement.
{"step": "Hf(CH3O)(MeCp)2(CH3)* → Hf(CH3O)(MeCp)(CH3)* + (MeCp)*", "abbreviations": {"MeCp": "methylcyclopentadienyl, C6H7"}, "face": "HfN(100)", "about": "Part of a network of reactions for the thermal atomic layer deposition of HfN on itself. The slab was cut from the crystal at rev-vdW-DF2's lattice (a = 4.529 Å), and is 6.9 Å thick, with its lowest 50% of atoms held and Hf and N outermost. In rev-vdW-DF2 it had the lowest surface energy of 6 endings with the film's own formula, of 6 low-index faces that aren't polar, each in its smallest cell. In rev-vdW-DF2's tests of this slab with Cl, CO and an adatom, a finer k-mesh than the energies' moved an energy of adsorption by up to 0.02 eV (1.1%), a wider cell (where the site was the same) by 0.01 eV (0.6%), and more held layers by 0.07 eV (3.0%), where the percentages are of those energies' mean size. Its low work function can bring the program's warning of density in the vacuum, but 7.5 Å more vacuum moved the energies of NH₃, NH₂ and Br by at most 0.001 eV (0.1% of their binding). Vibrations are taken on a rigid slab, so by the reduced mass the stretch of a bond to one of its N, other than H's, can be a quarter or more too low.", "method": "Plane-wave PAW DFT in our DFT code. rev-vdW-DF2 made the structures and vibrations, from starts that learned potentials proposed, and r²SCAN+rVV10, optB88-vdW and RPBE are single points on those structures. optB88-vdW is close kin to rev-vdW-DF2, so their agreement shows little, and RPBE has no dispersion, so it binds large fragments too weakly. A star marks what is adsorbed. Each fragment is alone in its cell on a clean face, where a film that grows is crowded and rough. Energies are electronic, with no zero-point energy unless they say so. The slab is Hf60N60, with its lowest 60 atoms held, in a cell of 1.54 nm² by 27.5 Å, with a dipole correction. Its k-mesh is 2×2 shifted for structures and 3×3 shifted for energies, which are extrapolated from a Gaussian smearing of 0.2 eV. Each energy had a search for lower electronic states. rev-vdW-DF2's also tested for a magnet, and the other methods have spin only where it found one. Wavenumbers are with the slab held still, so by the reduced mass the stretch of a bond to one of its atoms is too low, by up to about half where that atom is much the lighter. Reactants and products are each at their lowest found, and apart, from runs that aren't among those timed here. For a metal complex that any cycle doses, a whole silane, H2, O2, O3 and N2O, that is only among the forms in which it lands from the gas. Free molecules and solids were relaxed in rev-vdW-DF2 too, in cells and meshes of their own, and each method has one cutoff for them and the slab. Atoms count as bonded within 1.22 times the sum of their covalent radii plus 0.1 Å, and hollows of different stacking aren't told apart.", "search": "The learned potential PET-MAD began 32 scans, and refined the lowest, which it also tried at 24 other places. Another learned potential climbed from 32 copies of the lowest tops. A second search began from a low pose of Hf(CH3O)(MeCp)2(CH3)* that DFT had relaxed. DFT tried 9 of the lowest paths, and a lower one may exist. Moves between sites and conformers are taken to be faster than the step. One calculator jumped between all these structures, which is the likely cause of any warning on its trajectory's energy.", "known_errors": ["Against 15 barriers of small molecules on Ru, Rh, Ir and NiAl, derived from measurements (three are those of functionals that match molecular beams, one of them RPBE), the mean absolute error was 0.41 eV (46% of the mean size) in rev-vdW-DF2, 0.50 (55%) in r²SCAN+rVV10, 0.35 (39%) in optB88-vdW and 0.16 (18%) in RPBE. On average rev-vdW-DF2 put the 7 from the gas 0.56 eV (77%) too low, the 5 splittings on the surface 0.29 eV (31%) too low and the 3 recombinations 0.28 eV (22%) too high. In rev-vdW-DF2, 29 differences between them of over 0.2 eV (0.87 on average) were 58% off, and 86% had the right sign. So rev-vdW-DF2 missed our pass mark (0.2 eV and 25%, with differences under 50% off and 85% right in sign). RPBE met it. Trends between faces are barely tested. No measured case had a halogen, a precursor or a large ligand, or was on Mo or a silicide.", "In all 26 whole reactions that were checked against tabulated enthalpies (of metal halides, carbonyls and RuO₄), all four methods put the way from the gaseous precursor to the film too far uphill, by a mean 1.6 to 1.9 eV a molecule (47% to 57% of the mean size). Their spread doesn't show this error, and how it's shared among the steps is unknown.", "A random 162 steps were searched again on PET-MAD alone, about three times as hard and from another seed. In rev-vdW-DF2 its top was over 0.1 eV lower (about 14% of a typical barrier) in 24, and that much higher in 11. Only 10 of the lower ones were converged saddles that lead to the products, and those were at most 0.5 eV lower.", "As a test of the program alone, VASP made r²SCAN+rVV10 single points on the same structures for 1099 steps of smaller fragments without spin. Its barriers differed from our DFT code's by a mean 0.004 eV (0.6% of their mean size), and by at most 0.03."], "outcome": "On the lowest proposed path DFT couldn't converge this step's saddle, so the barrier is only an estimate, which may be too high or too low. The top is no stationary point: DFT relaxed it with its reacting coordinates held where PET-MAD's path was highest, and with springs on any other bond within the adsorbate that was about to part. ", "reaction_energy_eV": {"rev-vdW-DF2": -0.88, "r²SCAN+rVV10": -0.96, "optB88-vdW": -0.91, "RPBE": -0.95, "range": "0.08 eV, 9% of their mean size (0.08 eV without RPBE)", "signs": "agree"}, "in_rev-vdW-DF2": {"apart": {"Hf(CH3O)(MeCp)2(CH3)*": "Hf to 4 Hf and 1 N; C to 1 Hf (×3); H to 1 Hf; O to 1 Hf", "Hf(CH3O)(MeCp)(CH3)*": "Hf to 4 Hf and 1 N; C to 1 Hf; H to 1 Hf; O to 1 Hf", "(MeCp)*": "C to 1 Hf (×2)"}, "at_the_top": {"bonds_to_the_slab_Å": {"Hf1–N(s)": [2.32], "Hf1–Hf(s)": [2.93, 3.24, 3.32, 3.73], "C2–Hf(s)": [2.41], "C28–Hf(s)": [2.54], "O36–Hf(s)": [2.21]}, "own_bonds_Å": {"Hf1–C2": 2.39, "Hf1–C10": 2.6, "C6–C10": 1.5, "Hf1–C11": 2.52, "C10–C11": 1.42, "Hf1–C13": 2.42, "C11–C13": 1.43, "Hf1–C15": 2.45, "C13–C15": 1.43, "Hf1–C17": 2.53, "C10–C17": 1.42, "C15–C17": 1.42, "C19–C23": 1.5, "C23–C24": 1.42, "C24–C26": 1.41, "C26–C28": 1.44, "C23–C30": 1.41, "C28–C30": 1.42, "Hf1–O36": 2.12, "C32–O36": 1.42}, "bader_charge_e": -1.09, "bader_charges_e": {"Hf1": 1.66, "C2": -0.61, "C6": 0.04, "C10": -0.1, "C11": -0.16, "C13": -0.24, "C15": -0.16, "C17": -0.16, "C19": 0.04, "C23": -0.04, "C24": -0.09, "C26": -0.18, "C28": -0.23, "C30": -0.12, "C32": 0.51, "O36": -1.23}, "work_function_eV": {"clean": 2.87, "with_it": 2.94}, "d_band_centre_of_the_bonded_atoms_when_clean_eV": 1.44, "largest_move_of_a_slab_atom_Å": 0.14}}, "notes": ["Whatever has over nine atoms other than H is in a wider cell than the rest. Each energy is taken against its own cell's clean slab.", "Another path has a saddle in rev-vdW-DF2, at +1.05 eV from this top.", "In RPBE the reactant lies above the free molecule at this structure, so that method's rates here mean little."], "run_times": ["a search for a fragment's poses with the learned potential PET-MAD (156 atoms): 1,834 s on 16 vCPUs (AMD EPYC).", "a search for a step's saddles with the learned potential PET-MAD, 2 runs (156 atoms): 3,170 to 5,737 s each on 16 vCPUs (Intel Xeon).", "rev-vdW-DF2 search for a saddle and its ends in our DFT code, with the learned potential PET-MAD choosing the steps, 4 runs (156 atoms): 3,193 to 11,737 s each on 16 vCPUs (AMD EPYC, Intel Xeon).", "rev-vdW-DF2 relaxation of a slab in our DFT code (120 atoms): 125 s on 16 vCPUs (AMD EPYC).", "a run of our DFT code that needed more memory, 2 runs (120 to 156 atoms): 345 to 425 s each on 16 vCPUs (AMD EPYC).", "rev-vdW-DF2 single point on a slab in our DFT code, with a search for lower electronic states, 2 runs (120 to 156 atoms): 662 to 1,102 s each on 32 vCPUs (AMD EPYC, Intel Xeon).", "r²SCAN+rVV10 single point on a slab in our DFT code, with a search for lower electronic states, 2 runs (120 to 156 atoms): 994 to 1,858 s each on 16 vCPUs (Intel Xeon).", "optB88-vdW single point on a slab in our DFT code, with a search for lower electronic states, 2 runs (120 to 156 atoms): 215 to 323 s each on 16 vCPUs (AMD EPYC, Intel Xeon).", "RPBE single point on a slab in our DFT code, with a search for lower electronic states, 2 runs (120 to 156 atoms): 226 to 379 s each on 16 vCPUs (Intel Xeon).", "rev-vdW-DF2 single point on a slab in our DFT code, with a search for lower electronic states (120 atoms): 122 s on 16 vCPUs (AMD EPYC).", "searches for saddles and their ends with a learned potential, and not DFT (156 atoms): 15 s on one shared H100.", "rev-vdW-DF2 relaxation of a held top in our DFT code, with the learned potential PET-MAD choosing the steps (156 atoms): 775 s on 16 vCPUs (Intel Xeon).", "rev-vdW-DF2 force constants of an adsorbate by finite differences in our DFT code, 6 runs (156 atoms): 1,532 to 6,986 s each on 16 vCPUs (AMD EPYC, Intel Xeon)."]}